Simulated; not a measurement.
{"formula": "LaPd4Sn12", "space_group": "Im-3", "property": "electric field gradients and quadrupole couplings", "method": {"name": "r²SCAN", "program": "our DFT code", "known_error": "In our tests on 74 crystals, 83 quadrupole couplings of various elements lay typically 10% from the measured ones, and within 25% four times in five, though small ones can be far off."}, "notes": ["The gradients are for atoms at rest. Vzz is the tensor's principal value of largest size. A coupling is the size of eQVzz/h, for the isotope's tabulated quadrupole moment Q (Stone, IAEA, INDC(NDS)-0833, 2021).", "Spin–orbit coupling is left out, which can move the gradients at and beside Sn. In our tests it moved some heavy elements' by next to nothing, and Bi's in Bi₂Se₃ by over half.", "The gradient at Pd is what is left of large parts that cancel. In our repeats of gradients over 0.3 × 10²¹ V/m² that passed our other checks, our DFT code's and VASP's sizes differed by over a quarter at 3 of 36 sites of Pd and 12 of 55 of Pt.", "The remaining notes are on the crystal's structure and ground state.", "r²SCAN puts grey tin, the reference for Sn, about 0.1 eV per atom too far below white tin, the metal (against the real difference in Mehl et al., arXiv:2010.07168). So a metal's formation energy can be about 0.1 eV too high for each Sn atom, as our fit to measured intermetallics also finds, with a wide scatter. That changes its energy above the hull only where elemental Sn is a competing phase."], "caution": "Some of these results are doubtful; see the notes after them.", "values": {"sites": {"La": {"Vzz_1e21_V_per_m2": 0.0}, "Pd": {"Vzz_1e21_V_per_m2": 1.85, "asymmetry": 0.0, "Vzz_axis": "along ⟨111⟩", "isotope": "105Pd", "quadrupole_coupling_size_MHz": 29.5, "highest_NQR_line_MHz": 8.85}, "Sn": {"Vzz_1e21_V_per_m2": 9.96, "asymmetry": 0.43}}}, "structure": {"cell": {"a": 9.447}, "sites": [["La", "2a", 0, 0, 0], ["Pd", "8c", 0.25, 0.25, 0.25], ["Sn", "24g", 0, 0.16, 0.3453]], "relaxed_in": "r²SCAN", "starting_structure": "a calculated one from the Alexandria database"}, "ground_state": {"method": "r²SCAN", "program": "our DFT code", "energy_above_hull_meV_per_atom": 33, "magnetic_order": "none"}, "notes_on_the_results": {"notes": ["At Pd, a coarser mesh of k-points changes the gradient by 13%.", "Among the atoms of Pd, Vzz lies along 4 different directions.", "By Löwdin's projections, Pd's d orbitals hold 9.31 electrons, and dxy + dx²−y² − (dxz + dyz)/2 − dz² is −0.05, with z along the axis of Vzz. These counts move charge from anions to cations, so they compare only between sites with like neighbours, and to about 0.03 electron. A positive imbalance makes Vzz more positive, but uneven p orbitals, which aren't counted, often outweigh it.", "At Sn, a coarser mesh of k-points may change the gradient by up to a quarter, or by 0.04 × 10²¹ V/m² where it is small."]}, "run_times": {"this_property": ["Our DFT code, r²SCAN single point with electric field gradients (17 atoms, 8×8×8 k-mesh): 14 s on 16 vCPUs (Intel Xeon).", "Our DFT code, r²SCAN single point with electric field gradients (17 atoms, 6×6×6 k-mesh): 14 s on 4 vCPUs (AMD EPYC).", "Our DFT code, r²SCAN single point (17 atoms, 6×6×6 k-mesh): 55 s on 4 vCPUs (Intel Xeon).", "Together these used 8.3 vCPU-minutes."]}}